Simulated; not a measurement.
{"series": "Ions by the loss of a monomer from the dimer of LiX, in the gas", "what_changes": "the ligand X", "about": "These values are gathered from the members' own records, and the series may have further members that aren't given here. A pair of members is compared in the methods that have both. The methods disagree on it if two put it in opposite orders, each by more than any stated margin, and it's otherwise too close to tell if one is within that margin. Signs are counted likewise. A percentage is null where the mean size is within the margin. Agreement between methods doesn't show that they're right.", "quantities": [{"quantity": "the threshold at 0 K of dissociative ionisation, in eV", "methods_and_checks": ["A threshold is the least energy that an electron has to bring for the parts at rest, with no barrier or resonance calculated, and a negative one means that the step gives out energy. Single points in PySCF, in a triple-zeta basis with diffuse functions (quadruple zeta for CCSD(T)), on ωB97X-D3(BJ) structures, with a shared spin–orbit shift and, unless the value is vertical, zero-point energy. A member may never have been made. Each ion has the lowest form that any start reached. Other isomers weren't searched for, and may lie lower. The check that follows covers only the members that are marked as within it. On 16 measured thresholds of dissociative ionisation (of halomethanes, three hydrides and three carbonyls), ωB97M-V is off by a mean of 0.25 eV (2.1%), which passes the limit of 3% that was set beforehand, as do its trends."], "members": [{"member": "e⁻ + [LiH]2 → LiH⁺ (as loosely held pieces) + LiH + 2 e⁻ (X = H)", "note": "LiH⁺ has 1 stretched or broken Li–H bond (2.29 Å). Without the long bond, its pieces are Li (Hirshfeld charge +0.87) and H (Hirshfeld charge +0.13). So this value isn't comparable with an intact ion's.", "ωB97M-V": 9.66, "PBE0-D3(BJ)": 9.62, "r²SCAN-D4": 9.53, "B2GP-PLYP-D3(BJ)": 9.62, "CCSD(T)": 9.69}, {"member": "e⁻ + [LiF]2 → LiF⁺ + LiF + 2 e⁻ (X = F)", "ωB97M-V": 13.52, "PBE0-D3(BJ)": 13.48, "r²SCAN-D4": 13.48, "B2GP-PLYP-D3(BJ)": 13.62, "CCSD(T)": 13.61}, {"member": "e⁻ + [LiCl]2 → LiCl⁺ + LiCl + 2 e⁻ (X = Cl)", "ωB97M-V": 11.82, "PBE0-D3(BJ)": 11.84, "r²SCAN-D4": 11.79, "B2GP-PLYP-D3(BJ)": 11.84, "CCSD(T)": 11.81}, {"member": "e⁻ + [LiBr]2 → LiBr⁺ + LiBr + 2 e⁻ (X = Br)", "ωB97M-V": 10.97, "PBE0-D3(BJ)": 11.09, "r²SCAN-D4": 11.05, "B2GP-PLYP-D3(BJ)": 11.09, "CCSD(T)": 11.04}, {"member": "e⁻ + [LiI]2 → LiI⁺ + LiI + 2 e⁻ (X = I)", "ωB97M-V": 10.05, "PBE0-D3(BJ)": 10.2, "r²SCAN-D4": 10.09, "B2GP-PLYP-D3(BJ)": 10.19, "CCSD(T)": 10.07}], "agreement": {"margin": 0.05, "all methods": {"on_each_member's_sign": {"agree": 5, "disagree": 0}, "on_each_pair's_order": {"agree": 10, "disagree": 0}}, "PBE0-D3(BJ) against ωB97M-V": {"on_each_member's_sign": {"agree": 5, "disagree": 0}, "on_each_pair's_order": {"agree": 10, "disagree": 0}, "mean_difference": 0.042, "mean_absolute_difference_as_percent_of_the_mean_size": 0.7, "mean_absolute_difference_in_changes_between_members_as_percent_of_their_mean_size": 5.7}, "r²SCAN-D4 against ωB97M-V": {"on_each_member's_sign": {"agree": 5, "disagree": 0}, "on_each_pair's_order": {"agree": 10, "disagree": 0}, "mean_difference": -0.016, "mean_absolute_difference_as_percent_of_the_mean_size": 0.6, "mean_absolute_difference_in_changes_between_members_as_percent_of_their_mean_size": 5.3}, "B2GP-PLYP-D3(BJ) against ωB97M-V": {"on_each_member's_sign": {"agree": 5, "disagree": 0}, "on_each_pair's_order": {"agree": 10, "disagree": 0}, "mean_difference": 0.068, "mean_absolute_difference_as_percent_of_the_mean_size": 0.7, "mean_absolute_difference_in_changes_between_members_as_percent_of_their_mean_size": 4.8}, "CCSD(T) against ωB97M-V": {"on_each_member's_sign": {"agree": 5, "disagree": 0}, "on_each_pair's_order": {"agree": 10, "disagree": 0}, "mean_difference": 0.04, "mean_absolute_difference_as_percent_of_the_mean_size": 0.4, "mean_absolute_difference_in_changes_between_members_as_percent_of_their_mean_size": 2.6}}}, {"quantity": "the threshold at 0 K of dissociative attachment, with the electron on what remains, in eV", "methods_and_checks": ["A threshold is the least energy that an electron has to bring for the parts at rest, with no barrier or resonance calculated, and a negative one means that the step gives out energy. Single points in PySCF, in a triple-zeta basis with diffuse functions (quadruple zeta for CCSD(T)), on ωB97X-D3(BJ) structures, with a shared spin–orbit shift and, unless the value is vertical, zero-point energy. A member may never have been made. Each ion has the lowest form that any start reached. Other isomers weren't searched for, and may lie lower. Thresholds of attachment aren't checked against measurements."], "members": [{"member": "e⁻ + [LiH]2 → LiH⁻ + LiH (X = H)", "ωB97M-V": 1.76, "PBE0-D3(BJ)": 1.56, "r²SCAN-D4": 1.54, "B2GP-PLYP-D3(BJ)": 1.7, "CCSD(T)": 1.69}, {"member": "e⁻ + [LiF]2 → LiF⁻ + LiF (X = F)", "ωB97M-V": 2.35, "PBE0-D3(BJ)": 2.11, "r²SCAN-D4": 2.2, "B2GP-PLYP-D3(BJ)": 2.26, "CCSD(T)": 2.24}, {"member": "e⁻ + [LiCl]2 → LiCl⁻ + LiCl (X = Cl)", "ωB97M-V": 1.7, "PBE0-D3(BJ)": 1.5, "r²SCAN-D4": 1.52, "B2GP-PLYP-D3(BJ)": 1.63, "CCSD(T)": 1.59}, {"member": "e⁻ + [LiBr]2 → LiBr⁻ + LiBr (X = Br)", "ωB97M-V": 1.53, "PBE0-D3(BJ)": 1.34, "r²SCAN-D4": 1.33, "B2GP-PLYP-D3(BJ)": 1.48, "CCSD(T)": 1.4}, {"member": "e⁻ + [LiI]2 → LiI⁻ + LiI (X = I)", "ωB97M-V": 1.3, "PBE0-D3(BJ)": 1.13, "r²SCAN-D4": 1.08, "B2GP-PLYP-D3(BJ)": 1.29, "CCSD(T)": 1.15}], "agreement": {"margin": 0.05, "all methods": {"on_each_member's_sign": {"agree": 5, "disagree": 0}, "on_each_pair's_order": {"agree": 9, "disagree": 0, "too_close_to_tell": 1}}, "PBE0-D3(BJ) against ωB97M-V": {"on_each_member's_sign": {"agree": 5, "disagree": 0}, "on_each_pair's_order": {"agree": 10, "disagree": 0}, "mean_difference": -0.2, "mean_absolute_difference_as_percent_of_the_mean_size": 11.6, "mean_absolute_difference_in_changes_between_members_as_percent_of_their_mean_size": 6.4}, "r²SCAN-D4 against ωB97M-V": {"on_each_member's_sign": {"agree": 5, "disagree": 0}, "on_each_pair's_order": {"agree": 9, "disagree": 0, "too_close_to_tell": 1}, "mean_difference": -0.194, "mean_absolute_difference_as_percent_of_the_mean_size": 11.2, "mean_absolute_difference_in_changes_between_members_as_percent_of_their_mean_size": 7.7}, "B2GP-PLYP-D3(BJ) against ωB97M-V": {"on_each_member's_sign": {"agree": 5, "disagree": 0}, "on_each_pair's_order": {"agree": 10, "disagree": 0}, "mean_difference": -0.056, "mean_absolute_difference_as_percent_of_the_mean_size": 3.2, "mean_absolute_difference_in_changes_between_members_as_percent_of_their_mean_size": 7.7}, "CCSD(T) against ωB97M-V": {"on_each_member's_sign": {"agree": 5, "disagree": 0}, "on_each_pair's_order": {"agree": 10, "disagree": 0}, "mean_difference": -0.114, "mean_absolute_difference_as_percent_of_the_mean_size": 6.6, "mean_absolute_difference_in_changes_between_members_as_percent_of_their_mean_size": 7.7}}}]}